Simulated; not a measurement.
{"formula": "LaCuO2", "space_group": "R-3m", "property": "the electronic and static permittivities, Born charges and optical vibrations at Γ", "method": {"name": "the dielectric response, starting from the crystal as relaxed in BLYP", "program": "our DFT code", "run_in": "BLYP", "as_run": ["Our DFT code calculated the response to a field and the vibrations at Γ by perturbation theory in BLYP, for the relaxed crystal."], "by_quantity": ["birefringence: BLYP, of the electrons alone, at long wavelengths; in size", "refractive index: BLYP, of the electrons alone, at long wavelengths"], "in_general": "Perturbation theory gives the electronic permittivity and, except in most magnets, the Born charges. Where it can't take the ground state's functional, another stands in. Harmonic vibrations give the ions' part. Against measurements, r²SCAN's electronic permittivity was typically 5% off (HSE06's 2%), at worst 31% high or 66% low, and the top frequency 3%. Across 120 crystals, r²SCAN's static permittivity was typically 4% off below 20, and 21% above. Our DFT code gives the electrons' response and force constants. A repeat uses VASP. Our own scripts take slopes where runs give only forces or Berry phases, impose symmetry and sum rules, find the modes, and apply Gonze and Lee's formulas."}, "notes": ["Our DFT code calculated the response to a field and the vibrations at Γ by perturbation theory in BLYP, for the relaxed crystal."], "values": {"electronic_permittivity": 4.52, "static_permittivity": 13.4, "refractive_index": 2.127, "birefringence": 0.06, "lowest_optical_vibration_at_Γ_in_cm⁻¹": 108, "highest_vibration_at_Γ_without_the_longitudinal_shift_in_cm⁻¹": 604, "highest_vibration_at_Γ_with_the_longitudinal_shift_in_cm⁻¹": 647}, "structure": {"cell": {"a": 3.911, "c": 17.251}, "sites": [["La", "3a", 0, 0, 0], ["Cu", "3b", 0, 0, 0.5], ["O", "6c", 0, 0, 0.3938]], "relaxed_in": "BLYP", "starting_structure": "a measured one from the Crystallography Open Database"}, "notes_on_the_results": {"notes": ["Electronic permittivity ε∞, with the ions held: 4.61 in the plane of a and b and 4.35 along c, with a mean of 4.52. Well below the gap and above the vibrations, the mean gives a refractive index of 2.127, and the birefringence is 0.060, with the lower index for a field along c.", "Born charges in e, as means over directions: La +4.11 (principal values +3.28, +4.53 and +4.53), Cu +0.26 (principal values −0.31, −0.31 and +1.40), O −2.19.", "Static permittivity, with the ions free and the cell held: 15.8 in the plane of a and b and 8.54 along c, with a mean of 13.4. Of the 8.88 that the ions add to the mean, 3.92 comes from the vibration at 259 cm⁻¹ (kinetic energy 86% O), 3.56 from that at 108 cm⁻¹ (66% Cu and 34% La) and 0.97 from that at 187 cm⁻¹ (43% Cu, 41% La and 16% O). The polar vibrations' mean frequency, weighted by what each adds and taken over inverse squares, is 150 cm⁻¹.", "Optical vibrations at Γ, without the longitudinal shift, in cm⁻¹: 108* (×2), 187*, 259* (×2), 278 (×2), 564*, 604. Those marked * are infrared-active. The lowest one's kinetic energy is 66% Cu and 34% La, and the highest one's 100% O. With the field that a long polar wave brings, the highest frequency in any direction is 647 cm⁻¹, and that vibration's kinetic energy is 78% O and 21% Cu."]}, "run_times": {"this_calculation": ["Our DFT code, BLYP DFPT Γ-point phonons, permittivity and Born charges with their ground state (4 atoms, 196 k-points, 196-point k-mesh for the density and further k-points of its own for the field's response): 14 s on 4 vCPUs (AMD EPYC)."]}}